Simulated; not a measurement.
{"formula": "C14H12ClN3OS", "space_group": "P-1", "property": "Bader charges", "method": {"name": "r²SCAN+rVV10, with Bader's analysis of the density", "program": "our DFT code", "known_error": "In our tests on over 100 crystals, our DFT code's and VASP's mean charges of an element differed by 0.01 e in the median, and by about 0.3 e at most, in perchlorates, where our DFT code's match a calculation with all the electrons."}, "notes": ["Sites are numbered by element in the order of the structure's list, and are given only where an element's atoms differ by 0.05 e or more.", "A Bader charge is not an oxidation state: in a salt it's usually smaller, and in an alloy it also counts how the atoms share the space.", "Our own script averages the atoms' charges, and gives any maximum of the density on a bond between two like atoms of a non-metal or metalloid to those atoms.", "The remaining notes are on the crystal's structure and ground state.", "In a crystal of molecules, the gap in r²SCAN+rVV10 was typically 35 to 45% narrower than by G₀W₀ in our tests."], "values": {"mean_charges_e": {"C": 0.26, "H": 0.15, "O": -1.2, "N": -1.33, "S": 0.02, "Cl": -0.25}, "charges_of_unlike_sites_e": {"C1": -0.01, "C2": -0.03, "C3": 0.98, "C4": -0.01, "C5": 0.73, "C6": 0.55, "C7": 1.49, "C8": -0.03, "C9": -0.04, "C10": -0.03, "C11": 0.02, "C12": -0.01, "C13": 0.02, "C14": 0.03, "H1": 0.07, "H2": 0.47, "H3": 0.07, "H4": 0.12, "H5": 0.05, "H6": 0.07, "H7": 0.51, "H8": 0.06, "H9": 0.09, "H10": 0.08, "H11": 0.03, "H12": 0.12}, "mean_basin_volumes_Å3": {"C": 9.6, "H": 5.5, "O": 17.3, "N": 14.2, "S": 29.5, "Cl": 31.0}}, "structure": {"cell": {"a": 8.138, "b": 8.899, "c": 9.889, "alpha": 80.49, "beta": 65.38, "gamma": 85.59}, "sites": [["C", "2i", 0, 0.3399, 0.176], ["C", "2i", 0.0053, 0.7116, 0.9465], ["C", "2i", 0.0951, 0.7426, 0.6821], ["C", "2i", 0.1015, 0.8419, 0.9256], ["C", "2i", 0.1393, 0.7568, 0.4134], ["C", "2i", 0.1879, 0.92, 0.7809], ["C", "2i", 0.2727, 0.9988, 0.2473], ["C", "2i", 0.2851, 0.0653, 0.7531], ["C", "2i", 0.3036, 0.1981, 0.3914], ["C", "2i", 0.3458, 0.1434, 0.2562], ["C", "2i", 0.3729, 0.3351, 0.3928], ["C", "2i", 0.461, 0.2271, 0.1213], ["C", "2i", 0.4651, 0.638, 0.8785], ["C", "2i", 0.4885, 0.4153, 0.2573], ["H", "2i", 0.0662, 0.3496, 0.9416], ["H", "2i", 0.0337, 0.5841, 0.5814], ["H", "2i", 0.0766, 0.4391, 0.164], ["H", "2i", 0.1126, 0.8816, 0.0192], ["H", "2i", 0.1971, 0.1618, 0.7418], ["H", "2i", 0.2122, 0.1375, 0.4978], ["H", "2i", 0.2338, 0.9254, 0.4716], ["H", "2i", 0.3184, 0.075, 0.8473], ["H", "2i", 0.3369, 0.3794, 0.4972], ["H", "2i", 0.3715, 0.5758, 0.9827], ["H", "2i", 0.4075, 0.0732, 0.6488], ["H", "2i", 0.497, 0.1834, 0.0166], ["O", "2i", 0.2677, 0.9734, 0.1321], ["N", "2i", 0.094, 0.6879, 0.5575], ["N", "2i", 0.1852, 0.8696, 0.661], ["N", "2i", 0.2148, 0.8973, 0.3813], ["S", "2i", 0.0961, 0.6675, 0.2955], ["Cl", "2i", 0.4243, 0.413, 0.7421]], "relaxed_in": "r²SCAN+rVV10", "starting_structure": "a measured one from the Crystallography Open Database"}, "ground_state": {"method": "r²SCAN+rVV10", "program": "our DFT code", "energy_above_hull_meV_per_atom": 232, "magnetic_order": "none"}, "run_times": {"this_property": ["Our DFT code, r²SCAN+rVV10 single point with Bader charges (64 atoms, 72 k-points): 42 s on 16 vCPUs (AMD EPYC)."]}}